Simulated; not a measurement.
{"formula": "MgCrPuO6", "space_group": "P-31c", "property": "magnetic ground state among collinear orders", "method": {"name": "r²SCAN+U (U = 1 eV on Cr and 1 eV on Pu)", "program": "dft", "known_error": "On oxides and halides with a U in our tests, it told rightly whether a magnet has a net moment or is an antiferromagnet in 158 of 184, missed measured ordered moments by 0.3 μB on average, and gave an order to 10 of 11 that really have none."}, "notes": ["The moments are spins alone, and a site's is that within a sphere whose radius is about 0.4 of its atom's shortest bond.", "The values with spin–orbit coupling rest on a further run, with no atom moved and the spins started along c. All the others leave it out. A small change in an actinide's spin doesn't show that the coupling matters little.", "The moments on plutonium are the spins alone, without the orbital moment, which opposes the spin and is usually as large or larger. The real moments on plutonium, and their order, may be quite different, or they may vanish.", "In our tests on oxides, the gap in r²SCAN with a U missed measured ones by 0.5 eV on average, and was about as often too wide as too narrow."], "caution": "Some of these results are doubtful; see the notes after them.", "structure": {"cell": {"a": 5.033, "c": 9.017}, "sites": [["Mg", "2c", "1/3", "2/3", 0.25], ["Cr", "2d", "2/3", "1/3", 0.25], ["Pu", "2b", 0, 0, 0], ["O", "12i", 0.0178, 0.3432, 0.63]], "relaxed_in": "r²SCAN+U (U = 1 eV on Cr and 1 eV on Pu)", "starting_structure": "a calculated one from the Alexandria database"}, "values": {"magnetic_order": "ferromagnetic", "kind_of_order_is_decided_in_this_method": true, "net_moment_μB_per_formula_unit": 4.0, "magnetisation_T": 0.47, "site_moments_μB": {"Cr": 2.11, "Pu": 2.11, "O": -0.17}, "with_spin_orbit": {"sizes_of_spin_moments_μB": {"Cr": 2.13, "Pu": 1.88, "O": 0.15}, "net_spin_moment_μB_per_formula_unit": 3.92}, "without_it_on_the_same_k_points": {"sizes_of_spin_moments_μB": {"Cr": 2.11, "Pu": 2.11, "O": 0.17}, "net_spin_moment_μB_per_formula_unit": 4.0}, "list_of_orders": [{"order": "parallel spins", "energy_meV_per_magnetic_atom": 0}, {"order": "spins opposed in 1/3 of the Cr–Pu pairs at 3.68 Å and 2/3 of the Cr–Cr pairs at 5.36 Å", "energy_meV_per_magnetic_atom": 67}, {"order": "spins opposed in 1/3 of the Cr–Pu pairs at 3.68 Å and 1/3 of the Cr–Cr pairs at 5.36 Å", "energy_meV_per_magnetic_atom": 70}]}, "ground_state": {"method": "r²SCAN+U", "program": "dft", "energy_above_hull_meV_per_atom": 254}, "notes_on_the_results": {"notes": ["By their coarse meshes of k-points, the list's energies can be several meV off.", "This is the lowest state found from eight collinear starts. The list's distances and energies, per Cr or Pu atom, are from rougher runs with fewer k-points, on the structure relaxed from parallel spins. The list leaves out further states, from +98 up.", "The electrons with a U may settle in several states, and this is the lowest that a search found in this cell."]}}